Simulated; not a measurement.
{"formula": "CaP2O6", "space_group": "Cc", "property": "point defect", "of": {"defect": "Y on Ca's site", "site": ["Ca", "4a", 0.2429, 0.3096, 0.5157]}, "method": {"name": "r²SCAN supercell at one k-point, searched from several starting structures in PBEsol, corrected for its size, and set against HSE06's band edges", "program": "VASP 6.6.1, with our DFT code for the band edges and the permittivity, and pydefect 0.10.1 for the correction"}, "notes": ["This Y has its usual valence at a charge of +1, so at −1 the last electrons may be trapped on the host's atoms beside it. Only the nearest neighbours are listed, so longer bonds may be left out. HSE06 often makes so wide a gap too narrow, by a few tenths of an eV or, in the widest, by over 2 eV, so levels may lie further from one edge or both than is given, and one just inside the true gap may be missed. The edges' error also passes into the formation energies of charged states, and of those with a shallow or localised carrier.", "The remaining notes are on the crystal's structure and ground state.", "A real form can lie above another if it is made at high pressure or temperature. DFT can also misrank two forms, as r²SCAN puts rutile above anatase, and hcp Co above bcc.", "The gap in r²SCAN is typically 20 to 30% too narrow, by our tests."], "caution": "Some of these results are doubtful; see the notes after them.", "structure": {"cell": {"a": 13.694, "b": 20.015, "c": 6.757, "beta": 94.62}, "sites": [["Ca", "4a", 0, 0.0526, 0], ["Ca", "4a", -0.0005, 0.432, 0.508], ["Ca", "4a", 0.2429, 0.3096, 0.5157], ["Ca", "4a", 0.2569, 0.1919, 0.9923], ["P", "4a", 0.0733, 0.2939, 0.1738], ["P", "4a", 0.0854, 0.1681, 0.6642], ["P", "4a", 0.1696, 0.0703, 0.3736], ["P", "4a", 0.1854, 0.4452, 0.8353], ["P", "4a", 0.3173, 0.445, 0.1964], ["P", "4a", 0.3497, 0.0674, 0.6288], ["P", "4a", 0.4196, 0.1774, 0.3646], ["P", "4a", 0.4368, 0.3131, 0.8367], ["O", "4a", 0.0163, 0.2299, 0.2362], ["O", "4a", 0.0295, 0.3059, 0.951], ["O", "4a", 0.0558, 0.3516, 0.3047], ["O", "4a", 0.0768, 0.146, 0.873], ["O", "4a", 0.1029, 0.0159, 0.2922], ["O", "4a", 0.109, 0.4895, 0.9065], ["O", "4a", 0.1126, 0.1048, 0.5414], ["O", "4a", 0.1565, 0.2236, 0.6451], ["O", "4a", 0.1522, 0.3902, 0.6963], ["O", "4a", 0.1785, 0.2745, 0.1696], ["O", "4a", 0.2069, 0.1196, 0.2351], ["O", "4a", 0.2505, 0.4124, 0.0183], ["O", "4a", 0.2586, 0.0347, 0.502], ["O", "4a", 0.2658, 0.4856, 0.7288], ["O", "4a", 0.3183, 0.1124, 0.7867], ["O", "4a", 0.3172, 0.4007, 0.3732], ["O", "4a", 0.3396, 0.2787, 0.8297], ["O", "4a", 0.3515, 0.2301, 0.4209], ["O", "4a", 0.4037, 0.1073, 0.4674], ["O", "4a", 0.4174, 0.0121, 0.6981], ["O", "4a", 0.4175, 0.4629, 0.1406], ["O", "4a", 0.4217, 0.1623, 0.1483], ["O", "4a", 0.4393, 0.3802, 0.745], ["O", "4a", 0.4789, 0.3134, 0.0656]], "relaxed_in": "r²SCAN", "starting_structure": "a measured one from the Crystallography Open Database"}, "values": {"host_band_gap_eV": 7.69, "stable_charges": [1], "further_charges_may_be_stable": true, "transition_levels": [], "formation_energy_with_fermi_level_at_valence_band_top_eV": {"+1": -3.06}, "formation_energy_with_fermi_level_in_mid_gap_eV": 0.79, "growth_for_these_energies": {"favours_the_defect": "most", "chemical_potentials_from_elements_at_0_K_eV": {"Y": -7.83, "Ca": -5.87}, "in_equilibrium_with": ["elemental P", "solid Ca₄P₆O₁₉ from the Materials Project", "solid Ca₂P₆O₁₇ from the Materials Project", "solid YP₃O₉ from the Materials Project"]}}, "ground_state": {"method": "r²SCAN", "program": "our DFT code", "energy_above_hull_meV_per_atom": 18, "magnetic_order": "none"}, "notes_on_the_results": {"notes": ["Charges from +1 to −1 were calculated, in a supercell of 144 atoms whose images lie 13.5 Å apart. There, at one mean-value k-point, away from Γ, VASP relaxed 14 defect structures with PBEsol, and then, with r²SCAN, the best at each charge that the defect held. A relaxation stops, often at its first step in the second functional, once it is predicted to gain under 4 meV more in the first or 8 meV in the second, and that gain is counted. One that runs out of steps may have up to 50 meV left. The size correction (after Kumagai and Oba) uses a static permittivity of 5.8 to 13.6 by axis. Of three sites it is on the one that is lowest at a charge of +1, by 0.03 and 0.05 eV in PBEsol. Its other charges were started only there, and on another site its levels may differ. Of the four sites that Ca has, only three were calculated.", "Aligned by the mean electrostatic potential, HSE06's valence-band top lies 0.84 eV below r²SCAN's, and its conduction-band bottom 0.35 eV above r²SCAN's, whose gap is 6.50 eV with the supercell's settings. Unless it is said below, a deep level stays put while those edges move, so its depth changes by that edge's shift.", "At a charge of +1, it has 6 O at 2.22 to 2.42 Å, where Ca had 6 O at 2.30 to 2.53 Å. At a charge of −1, it has 7 O at 2.27 to 2.55 Å, where Ca had 6 O at 2.30 to 2.53 Å, and 2 O atoms have moved 1.0 to 1.3 Å away from the defect's site.", "These energies put the crystal 2 meV per atom above its competing phases of other formulas, which is within the functional's error, so it is taken as level with them, which narrows the chemical potentials' range or fixes them.", "At a charge of −1, but for the move of the conduction-band bottom to HSE06's, electrons are bound hardly more deeply than in the perfect crystal, if at all, and may lie on the host. So that charge isn't counted. Whether a charge more negative than +1 is stable isn't known, since that turns on an energy that this method can't give.", "These numbers aren't settled, and are only for information. With the Fermi level at the valence-band top, the formation energy came out at 3.44 eV at a charge of 0 and 8.06 eV at −1. Counted from the valence-band top, the runs put the level (+1/−1) at 5.56 eV.", "O₂ is taken as no richer than at 1000 K and 1 bar, and all else is at 0 K. With the Fermi level less than 3.06 eV above the valence-band top its energy is below zero, so it would form until it had pushed the Fermi level back.", "The remaining notes are on the crystal's structure and ground state.", "The crystal lies 18 meV per atom above another structure of this formula, a measured one (COD 4000621) in space group Cc too but with its atoms arranged differently."], "on_the_method": {"known_error": "Twenty donors' levels were 0.15 eV from measured ones on average, but the seven deeper than 0.1 eV were 0.4 off and the worst 1.4; formation energies were 0.5 eV off for Schottky and Frenkel pairs, nearly all in halides, and a like calculation of neutral oxygen vacancies was 0.8 eV off."}}, "run_times": {"this_property": ["Our DFT code, r²SCAN single point (72 atoms, 12 k-points): 14 s on 16 vCPUs (AMD EPYC).", "Our DFT code, HSE06 single point with band energies (72 atoms, 6 k-points, bands at 1 k-point): 6.5 min on 32 vCPUs (AMD EPYC).", "Our DFT code, r²SCAN single point with band energies (72 atoms, 24 k-points, bands at 4 k-points): 42 s on 16 vCPUs (AMD EPYC).", "Our DFT code, r²SCAN DFPT Γ-point phonons, permittivity and Born charges with their ground state (72 atoms, 12 k-points, further k-points of its own for the field's response): 9.6 min on 16 vCPUs (AMD EPYC).", "pydefect, finite-size charge corrections, 13 runs: 2 to 3 s each on 4 vCPUs (AMD EPYC), summing to 33 s.", "Its runs, timed or not, include those on the perfect crystal, and any on an element, but not those behind its hull of competing phases."]}}